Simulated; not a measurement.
{"formula": "C14H10ClN3S", "space_group": "P-1", "property": "orbital make-up of the electronic states", "method": {"name": "r²SCAN+rVV10, with Löwdin's projections of the states", "program": "our DFT code", "known_error": "In our tests on 61 crystals, our DFT code and VASP agreed within 0.05 eV on a centre and 1 point on a share nine times in ten, but another choice of orbitals often changes a share by 10 to 60% of itself, and typically moves a centre by 0.1 eV, or by 0.3 for an early metal's d and 0.7 for a metal's p."}, "notes": ["Our DFT code projects the states on free atoms' orbitals, made orthogonal by Löwdin's method, and our own script averages over energy, so counts and shares are approximate.", "A shell's centre is the mean energy of the middle 80% of its filled states, over all its element's atoms, and its marks are the means around their 10% and 90% points. Its count includes its share of the bonds, so a formally empty shell has one too.", "Energies are from the valence-band top, and states are counted down to −12 eV. A shell may have gaps between its marks, so its centre is a mean and needn't be a level. Weight in a distant band can pull a mark far out, and the centre too.", "The shares of the highest filled and the lowest empty state are means over any states that are degenerate with them. Those within 0.3 eV can differ, since a flatter band nearby can outweigh that state.", "The rest of the states lies in shells that aren't named, such as most elements' outer s, or in no orbital, as between the atoms.", "The remaining notes are on the crystal's structure and ground state.", "In a crystal of molecules, the gap in r²SCAN+rVV10 was typically 35 to 45% narrower than by G₀W₀ in our tests."], "caution": "Some of these results are doubtful; see the notes after them.", "values": {"filled_shells": {"C 2p": {"electrons_per_atom": 2.7, "centre_eV": -4.99, "lower_mark_eV": -9.7, "upper_mark_eV": -1.1}, "H 1s": {"electrons_per_atom": 0.7, "centre_eV": -6.01, "lower_mark_eV": -10.0, "upper_mark_eV": -3.3}, "N 2p": {"electrons_per_atom": 3.3, "centre_eV": -5.85, "lower_mark_eV": -10.8, "upper_mark_eV": -1.7}, "S 3p": {"electrons_per_atom": 4.4, "centre_eV": -1.41, "lower_mark_eV": -5.0, "upper_mark_eV": -0.1}, "Cl 3p": {"electrons_per_atom": 5.1, "centre_eV": -3.53, "lower_mark_eV": -6.7, "upper_mark_eV": -1.6}}, "shares_within_0.3_eV_of_the_valence_band_top_percent": {"S 3p": 56, "N 2p": 26, "C 2p": 16, "Cl 3p": 1, "the rest": 2}, "shares_within_0.3_eV_of_the_conduction_band_bottom_percent": {"C 2p": 75, "N 2p": 17, "Cl 3p": 1, "S 3p": 1, "the rest": 5}, "shares_of_the_highest_filled_state_percent": {"S 3p": 56, "N 2p": 25, "C 2p": 17, "Cl 3p": 1, "the rest": 2}, "shares_of_the_lowest_empty_state_percent": {"C 2p": 78, "N 2p": 14, "S 3p": 1, "Cl 3p": 1, "the rest": 6}}, "structure": {"cell": {"a": 6.854, "b": 9.494, "c": 10.653, "alpha": 96.24, "beta": 107.21, "gamma": 94.42}, "sites": [["C", "2i", 0.0354, 0.2441, 0.4845], ["C", "2i", 0.0219, 0.1151, 0.8539], ["C", "2i", 0.0412, 0.6361, 0.3253], ["C", "2i", 0.0737, 0.1381, 0.1743], ["C", "2i", 0.0771, 0.9776, 0.8544], ["C", "2i", 0.0921, 0.7409, 0.4365], ["C", "2i", 0.1378, 0.4581, 0.7004], ["C", "2i", 0.1662, 0.6171, 0.2361], ["C", "2i", 0.1843, 0.8648, 0.1756], ["C", "2i", 0.2129, 0.3381, 0.5124], ["C", "2i", 0.2627, 0.4465, 0.6193], ["C", "2i", 0.2801, 0.1163, 0.2048], ["C", "2i", 0.3372, 0.9791, 0.2054], ["C", "2i", 0.3385, 0.6582, 0.0937], ["H", "2i", 0.0074, 0.8386, 0.6003], ["H", "2i", 0.0314, 0.2457, 0.1729], ["H", "2i", 0.1393, 0.2056, 0.8789], ["H", "2i", 0.1781, 0.5407, 0.7855], ["H", "2i", 0.2381, 0.9611, 0.8814], ["H", "2i", 0.3095, 0.3271, 0.4485], ["H", "2i", 0.3976, 0.2067, 0.2286], ["H", "2i", 0.3996, 0.5214, 0.6402], ["H", "2i", 0.3905, 0.4408, 0.0726], ["H", "2i", 0.4971, 0.9604, 0.23], ["N", "2i", 0.218, 0.4933, 0.1988], ["N", "2i", 0.2364, 0.7221, 0.1743], ["N", "2i", 0.3211, 0.5204, 0.1114], ["S", "2i", 0.4523, 0.7338, 0.9943], ["Cl", "2i", 0.3252, 0.8486, 0.4859]], "relaxed_in": "r²SCAN+rVV10", "starting_structure": "a measured one from the Crystallography Open Database"}, "ground_state": {"method": "r²SCAN+rVV10", "program": "our DFT code", "energy_above_hull_meV_per_atom": 279, "magnetic_order": "none"}, "notes_on_the_results": {"notes": ["What a shell has below the lowest energy that is counted, as in the 2s bands of N, O and F, is left out, so its count can be short. That limit may run through a band here, so the marks and centres of H 1s and N 2p may depend on it.", "The remaining notes are on the crystal's structure and ground state.", "Its volume ends 7% smaller than in the measured structure from which it began. The calculation leaves out thermal and zero-point expansion."]}, "run_times": {"this_property": ["Our DFT code, r²SCAN+rVV10 single point with density of states (58 atoms, 36 k-points, 324-point k-mesh for the density of states): 4.3 min on 16 vCPUs (Intel Xeon)."]}}